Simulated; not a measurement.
{"formula": "V2Mo", "space_group": "I4/mmm", "property": "plasma frequency and Fermi velocity", "method": {"name": "r²SCAN", "program": "The DFT code and BoltzTraP2 26.3.1", "known_error": "In our tests on 28 metals, its plasma frequencies missed the measured ones by 13% in the median and were mostly too high, most of all in the magnets Fe and FeSn, at 1.7 and 2.6 times the measured."}, "notes": ["BoltzTraP2 interpolated the bands from 380 irreducible k-points. The sums over the Fermi surface are at 300 K, without spin–orbit coupling. The plasma frequency is Drude's, unscreened. All electrons are taken to have one mean free path λ, which isn't calculated. Correlations that make electrons heavier are left out."], "values": {"plasma_frequency_eV": 6.87, "rms_fermi_velocity_1e5_m_per_s": 4.49, "resistivity_times_mean_free_path_1e-16_ohm_m2": 5.27, "lowest_plasma_frequency_eV": 6.18, "highest_plasma_frequency_eV": 7.19, "resistivity_times_mean_free_path_along_best_axis_1e-16_ohm_m2": 4.8, "resistivity_times_mean_free_path_along_worst_axis_1e-16_ohm_m2": 6.55}, "structure": {"cell": {"a": 3.034, "c": 9.085}, "sites": [["V", "4e", 0, 0, 0.3339], ["Mo", "2a", 0, 0, 0]], "relaxed_in": "r²SCAN", "starting_structure": "a calculated one from the Alexandria database"}, "ground_state": {"method": "r²SCAN", "program": "dft", "energy_above_hull_meV_per_atom": 12, "magnetic_order": "none"}, "notes_on_the_results": {"notes": ["The plasma frequency is 7.19 eV in the ab plane and 6.18 along c, with a root mean square of 6.87. On their own k-mesh, these sums have 1.25 states per eV and atom at the Fermi level.", "The resistivity times λ is 4.80 × 10⁻¹⁶ Ω m² in the ab plane and 6.55 along c, with a harmonic mean of 5.27."]}, "run_times": {"this_property": ["r²SCAN single point with band energies, 3 runs (3 atoms, 972 k-points): from 6 s (bands at 161 k-points) to 10 s (bands at 380 k-points) on 4 vCPUs (AMD EPYC), summing to 24 s.", "BoltzTraP2, band interpolation and Boltzmann transport, 2 runs (3 atoms, 6 bands): 10 s (161 irreducible k-points) and 10 s (380 irreducible k-points) on 4 vCPUs (AMD EPYC).", "Together these used 2.9 vCPU-minutes."]}}